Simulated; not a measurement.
{"formula": "Rh5SnGe", "space_group": "P4/mmm", "property": "electric field gradients and quadrupole couplings", "method": {"name": "r²SCAN", "program": "dft", "known_error": "In our tests on 74 crystals, 83 quadrupole couplings of various elements lay typically 10% from the measured ones, and within 25% four times in five, though small ones can be far off."}, "notes": ["The gradients are for atoms at rest. Vzz is the tensor's principal value of largest size. A coupling is the size of eQVzz/h, for the isotope's tabulated quadrupole moment Q (Stone, IAEA, INDC(NDS)-0833, 2021). A site's number counts its element's sites in the structure's order.", "Spin–orbit coupling is left out, which can move the gradients at and beside Sn. In our tests it moved some heavy elements' by next to nothing, and Bi's in Bi₂Se₃ by over half."], "caution": "Some of these results are doubtful; see the notes after them.", "structure": {"cell": {"a": 4.083, "c": 6.428}, "sites": [["Rh", "1a", 0, 0, 0], ["Rh", "4i", 0, 0.5, 0.2816], ["Sn", "1c", 0.5, 0.5, 0], ["Ge", "1b", 0, 0, 0.5]], "relaxed_in": "r²SCAN", "starting_structure": "a calculated one from the Open Quantum Materials Database"}, "values": {"sites": {"Rh1": {"Vzz_1e21_V_per_m2": -4.06, "asymmetry": 0.0}, "Rh2": {"Vzz_1e21_V_per_m2": 1.83, "asymmetry": 0.09}, "Sn": {"Vzz_1e21_V_per_m2": -2.45, "asymmetry": 0.0}, "Ge": {"Vzz_1e21_V_per_m2": 3.38, "asymmetry": 0.0, "Vzz_axis": "along c", "isotope": "73Ge", "quadrupole_coupling_size_MHz": 16.0, "highest_NQR_line_MHz": 2.67}}}, "ground_state": {"method": "r²SCAN", "program": "dft", "energy_above_hull_meV_per_atom": 94, "magnetic_order": "none"}, "notes_on_the_results": {"notes": ["By Löwdin's projections, Ge's p orbital along the axis of Vzz holds 0.92 electrons, and the two across it 0.97 each on average. These counts move charge from anions to cations, so they compare only between sites with like neighbours, and to about 0.03 electron. In our tests an imbalance of under 0.2 electron followed the gradient poorly.", "At Rh1, Rh2 and Sn, a coarser mesh of k-points may change the gradient by up to a quarter, or by 0.04 × 10²¹ V/m² where it is small."]}, "run_times": {"this_property": ["r²SCAN single point with electric field gradients (7 atoms, 3,528 k-points): 21 s on 16 vCPUs (Intel Xeon).", "r²SCAN single point with electric field gradients (7 atoms, 1,690 k-points): 21 s on 4 vCPUs (AMD EPYC).", "r²SCAN single point (7 atoms, 810 k-points): 12 s on 4 vCPUs (AMD EPYC).", "Together these used 7.8 vCPU-minutes."]}}